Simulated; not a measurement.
{"formula": "Nb3GaCN", "space_group": "P-3m1", "property": "electric field gradients and quadrupole couplings", "method": {"name": "r²SCAN", "program": "dft", "known_error": "In our tests on 74 crystals, 83 quadrupole couplings of various elements lay typically 10% from the measured ones, and within 25% four times in five, though small ones can be far off."}, "notes": ["The gradients are for atoms at rest. Vzz is the tensor's principal value of largest size. A coupling is the size of eQVzz/h, for the isotope's tabulated quadrupole moment Q (Stone, IAEA, INDC(NDS)-0833, 2021). A site's number counts its element's sites in the structure's order."], "caution": "Some of these results are doubtful; see the notes after them.", "values": {"sites": {"Nb1": {"Vzz_1e21_V_per_m2": null}, "Nb2": {"Vzz_1e21_V_per_m2": -1.16, "asymmetry": 0.0, "isotope": "93Nb", "quadrupole_coupling_size_MHz": 8.98, "highest_NQR_line_MHz": 1.5}, "Nb3": {"Vzz_1e21_V_per_m2": 2.34, "asymmetry": 0.0, "isotope": "93Nb", "quadrupole_coupling_size_MHz": 18.1, "highest_NQR_line_MHz": 3.02}, "Nb4": {"Vzz_1e21_V_per_m2": 3.43, "asymmetry": 0.0, "isotope": "93Nb", "quadrupole_coupling_size_MHz": 26.5, "highest_NQR_line_MHz": 4.42}, "Ga": {"Vzz_1e21_V_per_m2": -14.2, "asymmetry": 0.0, "Vzz_axis": "along c", "isotope": "69Ga", "quadrupole_coupling_size_MHz": 58.8, "highest_NQR_line_MHz": 29.4}, "C": {"Vzz_1e21_V_per_m2": -0.18, "asymmetry": 0.0}, "N": {"Vzz_1e21_V_per_m2": -0.14, "asymmetry": 0.0, "isotope": "14N", "quadrupole_coupling_size_MHz": 0.069, "highest_NQR_line_MHz": 0.052}}}, "structure": {"cell": {"a": 3.112, "c": 18.849}, "sites": [["Nb", "1a", 0, 0, 0], ["Nb", "1b", 0, 0, 0.5], ["Nb", "2d", "1/3", "2/3", 0.1319], ["Nb", "2d", "1/3", "2/3", 0.3638], ["Ga", "2c", 0, 0, 0.2477], ["C", "2d", "1/3", "2/3", 0.57], ["N", "2d", "1/3", "2/3", 0.9335]], "relaxed_in": "r²SCAN", "starting_structure": "a calculated one from the Open Quantum Materials Database"}, "ground_state": {"method": "r²SCAN", "program": "dft", "energy_above_hull_meV_per_atom": 92, "magnetic_order": "none"}, "notes_on_the_results": {"notes": ["In 10²¹ V/m², Vzz comes out as −0.1 (asymmetry 0.00) at Nb1. That isn't given as a value, since it changes much with the k-points.", "By Löwdin's projections, Ga's p orbital along the axis of Vzz holds 0.98 electrons, and the two across it 0.62 each on average. These counts move charge from anions to cations, so they compare only between sites with like neighbours, and to about 0.03 electron. In our tests such counts followed large changes of a gradient, but not always those of about 10%.", "At Nb2, Nb3, Nb4, C and N, a coarser mesh of k-points may change the gradient by up to a quarter, or by 0.04 × 10²¹ V/m² where it is small."]}, "run_times": {"this_property": ["r²SCAN single point with electric field gradients (12 atoms, 1,600 k-points): 15 s on 16 vCPUs (Intel Xeon).", "r²SCAN single point with electric field gradients (12 atoms, 729 k-points): 29 s on 4 vCPUs (Intel Xeon).", "r²SCAN single point (12 atoms, 729 k-points): 37 s on 4 vCPUs (Intel Xeon).", "Together these used 8.4 vCPU-minutes."]}}